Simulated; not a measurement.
{"formula": "ZrNi5", "space_group": "F-43m", "property": "sound speeds, the Debye temperature, and rough estimates of the thermal conductivity", "method": {"name": "Christoffel's equation for sound, starting from the crystal as relaxed in BEEF-vdW", "program": "VASP 6.6.1", "run_in": "BEEF-vdW", "by_quantity": ["Debye temperature, longitudinal speed of sound, transverse speed of sound: BEEF-vdW, from the elastic constants"], "in_general": "The elastic constants, from strained cells in the ground state's own method, give the speeds and the Debye temperature. Cahill's model gives the conductivity of a glass, and Slack's formula a rough one for the crystal, with no scattering calculated and the anharmonicity guessed from Poisson's ratio. In our test on 51 measured crystals, with r²SCAN's elastic constants, Slack's was typically off by a factor of 2.6, either way. The ground state's own program gives the stresses. Our own scripts fit the elastic constants to them, and apply the published formulas."}, "values": {"longitudinal_sound_speed_of_a_polycrystal_in_km/s": 5.79, "shear_sound_speed_of_a_polycrystal_in_km/s": 3.14, "Debye_mean_of_the_sound_speeds_in_km/s": 3.5, "highest_sound_speed_in_any_direction_in_km/s": 5.88, "lowest_sound_speed_in_any_direction_in_km/s": 2.95, "acoustic_impedance_of_a_polycrystal_in_MRayl": 48.2, "Debye_temperature_from_the_elastic_constants_in_K": 446, "least_lattice_thermal_conductivity_at_300_K_by_Cahill's_model_in_W/(m_K)": 1.06, "lattice_thermal_conductivity_at_300_K_by_Slack's_formula_in_W/(m_K)": null}, "structure": {"cell": {"a": 6.746}, "sites": [["Zr", "4a", 0, 0, 0], ["Ni", "4c", 0.25, 0.25, 0.25], ["Ni", "16e", 0.624, 0.624, 0.624]], "relaxed_in": "BEEF-vdW", "starting_structure": "a calculated one from the Materials Project"}, "notes_on_the_results": {"notes": ["Sound, from the elastic constants by VASP's BEEF-vdW: in a polycrystal 5.79 km/s lengthwise and 3.14 in shear, from a bulk modulus of 170 GPa, a shear modulus of 82.0 GPa and a density of 8.32 g/cm³. Its acoustic impedance is 48.2 MRayl.", "The three waves' speeds in km/s are 5.66, 3.27 and 3.27 along a. Over all directions they range from 2.95 to 5.88.", "Debye temperature: 446 K, from a mean speed of 3.50 km/s, which is over the single crystal's directions and weights the slowest waves most.", "Cahill's model gives 1.06 W/(m K) at 300 K for the conductivity that its lattice would have as a glass, which is roughly the least that it could have.", "In BEEF-vdW it is a metal, whose electrons carry and scatter heat, so Slack's estimate is left out."]}, "run_times": {"this_calculation": ["The learned potential PET-OMat, finite-difference Hessian to precondition DFT's relaxation, 3 runs (6 atoms): 10 to 11 s each on 4 vCPUs (Intel Xeon), summing to 31 s.", "VASP, BEEF-vdW relaxation in a fixed cell for the elastic constants, 3 runs (6 atoms, 14×14×14 k-mesh, spin-polarised): from 9.5 min (2 steps) to 40 min (3 steps) on 16 vCPUs, summing to 69 min.", "Together these used 18 vCPU-hours."]}}